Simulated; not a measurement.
{"formula": "Ca3Cu4Sn4", "space_group": "C2/m", "property": "optical response and colour of a metal", "method": {"name": "r²SCAN", "program": "dft", "known_error": "In our tests on 21 metals, its reflectance near 633 nm missed the measured one by 4 percentage points in the median, but by 19 to 28 in copper, TiN and AuAl₂, and in an earlier test by 38 in VN."}, "notes": ["The spectrum is that of independent particles, without local fields or spin–orbit coupling. The free electrons' damping isn't calculated, but taken as 0.1 eV. The transitions between bands are smeared by 0.1 eV, and their lifetimes, which would smooth peaks and dips, are left out.", "A reflectance is a flat surface's at normal incidence, and the colour is that of its mirror reflection in daylight. They and ε are means over polarisations. The film is free-standing and has that mean ε, and the sunlight is AM1.5G. The sphere is far smaller than the wavelength, and a value for a range is a mean over photon energy. The dip is the lowest clear local minimum from 390 to 750 nm, and its place is only rough.", "r²SCAN puts the filled d bands of Cu too high, so any transitions from them begin too low, in a true metal by some tenths of an eV.", "The lowest plasmon is taken as the first energy at which ε₁ rises through zero with an ε₂ under 2, or under 5 if that zero is sharp. The strongest peak of energy loss can lie far higher. Over 8 eV ε₁ often grazes zero, so the plasmon can be many eV wide, and another zero could have counted. Its energy hasn't been tested against measurement."], "values": {"unscreened_plasma_energy_of_free_electrons_eV": 4.31, "least_unscreened_plasma_energy_over_polarisations_eV": 3.28, "polarisation_of_plasmon_and_onset": "in the direction in which the crystal conducts best", "lowest_plasmon_eV": 12.57, "interband_onset_eV": null, "reflectance_percent": {"450 nm": 40, "550 nm": 50, "633 nm": 53, "650 nm": 53}, "permittivity_at_633_nm": {"ε1": -4.2, "ε2": 14}, "dip_in_reflectance": {"wavelength_nm": 400, "reflectance_percent": 39}, "interband_ε2": {"0.5 eV": 38, "0.75 eV": 30, "1 eV": 23, "1.25 eV": 20, "1.5 eV": 16, "2 eV": 14, "3 eV": 9.4, "5 eV": 6.1}, "plasmonic_quality_−ε1/ε2_at_633_nm": 0.29, "colour_CIELAB": {"L*": 76, "a*": 0, "b*": 10, "C*": 10}, "sunlight_absorbed_by_an_opaque_piece_percent": 43, "daylight_through_a_10_nm_film_percent": 38, "width_of_hyperbolic_range_eV": 0.0, "absorption_of_a_small_sphere_in_water_um2_per_um3": {"400 to 700 nm": 22, "700 to 1350 nm": 8.5}, "mean_interband_ε2_from_800_to_2500_nm": 25}, "structure": {"cell": {"a": 25.913, "b": 4.262, "c": 4.548, "beta": 96.59}, "sites": [["Ca", "2a", 0, 0, 0], ["Ca", "4i", 0.1529, 0, 0.6375], ["Cu", "4i", 0.2515, 0, 0.3265], ["Cu", "4i", 0.4014, 0, 0.9333], ["Sn", "4i", 0.3017, 0, 0.8517], ["Sn", "4i", 0.4447, 0, 0.4629]], "relaxed_in": "r²SCAN", "starting_structure": "a calculated one from the Alexandria database"}, "ground_state": {"method": "r²SCAN", "program": "dft", "energy_above_hull_meV_per_atom": 46, "magnetic_order": "none"}, "notes_on_the_results": {"notes": ["The free electrons' plasma energy is 4.31 eV (5.1 along b, 4.3 at 10° from c and 3.3 nearly perpendicular to the bc plane). The plasmon is given for light polarised in the direction in which the crystal conducts best. That polarisation's ε₁ first rises through zero at 1.91 eV, but with an ε₂ of 7.5 that is too damped to count as a plasmon. The lowest zero that is sharp, or has little loss, is the plasmon at 12.57 eV.", "For light polarised in the direction in which the crystal conducts best, the ε₂ of the transitions between bands is already over 1 at 0.3 eV, the lowest energy that is looked at, so no onset is given. A clear window, in which it stays under 1 just above the plasmon, is looked for only where the plasmon lies under 5 eV.", "At 633 nm, by axis, ε is −11 + 16i along a, −1.8 + 20i perpendicular to the ab plane and 0.22 + 7.3i along b. Depending on the polarisation, the reflectance runs from 36 to 66%, a contrast of 30 points.", "The absorption of a small sphere of it in water has no strong, clear peak between 0.5 and 5 eV, but rises to 83 μm² per μm³ by 5 eV. The sphere's plasmon needs ε₁ near −3.5 and a small ε₂.", "From 1.91 eV to 4.61 eV, ε₁ is negative for one polarisation and positive for another, and that is the widest of several such stretches. But to count as hyperbolic it has to be larger in size than ε₂ in both, and no such range is 0.05 eV wide. Within that stretch it comes nearest at 2.66 eV, where ε is −2.8 + 7.8i at 21° from a and 2.8 + 8.0i along b.", "The remaining notes are on the crystal's structure and ground state.", "Another structure of this formula, one from Alexandria in space group Immm, lies 7 meV per atom below the crystal."]}, "run_times": {"this_property": ["r²SCAN single point with independent-particle optics (11 atoms, 240 k-points, 170 bands, k·p interpolation between the k-points): 2.0 min on 16 vCPUs (Intel Xeon)."]}}